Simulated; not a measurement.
{"formula": "SiC", "space_group": "R3m", "property": "point defect", "of": {"defect": "Ti on Si's site", "site": ["Si", "3a", 0, 0, 0.2963]}, "method": {"name": "HSE06 supercell at one k-point, with the atoms held where r²SCAN left them after a search in PBEsol, and corrected for its size", "program": "VASP 6.6.1, with our DFT code for the band gap and the permittivities, and pydefect 0.10.1 for the correction", "known_error": "This sort of defect wasn't checked systematically, but donors' levels deeper than 0.1 eV were 0.3 eV from measured ones on average, and anion vacancies' 0.5 eV."}, "notes": ["Where Ti has a partly filled d or f shell, its levels are less sure, since its structures and spins come from semilocal functionals, and a hybrid too can misplace such a shell.", "An electron that might trap itself beside it wasn't sought. Only the nearest neighbours are listed, so longer bonds may be left out.", "The remaining notes are on the crystal's structure and ground state.", "The gap in r²SCAN is typically 20 to 30% too narrow, by our tests."], "caution": "Some of these results are doubtful; see the notes after them.", "values": {"host_band_gap_eV": 2.92, "stable_charges": [0], "transition_levels": []}, "structure": {"cell": {"a": 3.078, "c": 68.004}, "sites": [["Si", "3a", 0, 0, 0], ["Si", "3a", 0, 0, 0.0741], ["Si", "3a", 0, 0, 0.1482], ["Si", "3a", 0, 0, 0.2223], ["Si", "3a", 0, 0, 0.2963], ["Si", "3a", 0, 0, 0.4445], ["Si", "3a", 0, 0, 0.5926], ["Si", "3a", 0, 0, 0.7037], ["Si", "3a", 0, 0, 0.8519], ["C", "3a", 0, 0, 0.0278], ["C", "3a", 0, 0, 0.1019], ["C", "3a", 0, 0, 0.1759], ["C", "3a", 0, 0, 0.25], ["C", "3a", 0, 0, 0.3241], ["C", "3a", 0, 0, 0.4723], ["C", "3a", 0, 0, 0.6205], ["C", "3a", 0, 0, 0.7316], ["C", "3a", 0, 0, 0.8797]], "relaxed_in": "r²SCAN", "starting_structure": "a measured one from the Crystallography Open Database"}, "ground_state": {"method": "r²SCAN", "program": "our DFT code", "energy_above_hull_meV_per_atom": 0, "magnetic_order": "none"}, "notes_on_the_results": {"notes": ["Charges from +2 to −2 were calculated, in a supercell of 162 atoms whose images lie 9.2 Å apart. There, at one mean-value k-point, away from Γ, VASP relaxed 17 defect structures with PBEsol, and then, with r²SCAN, the best at each charge that the defect held. A relaxation stops, often at its first step in the second functional, once it is predicted to gain under 4 meV more in the first or 8 meV in the second, and that gain is counted. One that runs out of steps may have up to 50 meV left. The size correction (after Kumagai and Oba) uses a static permittivity of 9.8 to 10.3 by axis. Of three sites it is on the one that is lowest at a charge of 0, by 0.07 and 0.09 eV in PBEsol. Its other charges were started only there, and on another site its levels may differ. Of the nine sites that Si has, only three were calculated.", "VASP then ran HSE06 on two of the defect's structures and on the perfect cell, with the atoms held. Those are the states that were stable in r²SCAN or might become so, with any other spin that lay lowest in PBEsol but that neither of the two could hold, and the hybrid hasn't tested any other charge. The valence-band top is the perfect cell's highest level, moved by r²SCAN's step from its k-point to the true top, and the gap of 2.9 eV is HSE06's by our DFT code.", "The defect is neutral at every Fermi level, with no level found in the gap. No positive state was found to be stable in the gap. No negative state was found to be stable in the gap (though the crossing (0/−1) lies only 0.25 eV inside the conduction band).", "Counting from the valence-band top, the study from r²SCAN's energies, in the same gap, has no level in the gap.", "At a charge of 0, it has 4 C at 1.98 to 2.02 Å, where Si had 4 C at 1.88 Å.", "HSE06 often makes so wide a gap too narrow, by a few tenths of an eV or, in the widest, by over 2 eV, so levels may lie further from one edge or both than is given, and one just inside the true gap may be missed."]}, "run_times": {"this_property": ["Our DFT code, r²SCAN single point (18 atoms, 64 k-points): 4 s on 4 vCPUs (Intel Xeon 6975P-C).", "Our DFT code, HSE06 single point with band energies (18 atoms, 64 k-points, bands at 2 k-points): 58 s on 16 vCPUs (Intel Xeon).", "Our DFT code, r²SCAN single point with band energies (18 atoms, 100 k-points, bands at 4 k-points): 8 s on 4 vCPUs (AMD EPYC).", "Our DFT code, r²SCAN DFPT Γ-point phonons, permittivity and Born charges with their ground state (18 atoms, 64 k-points, further k-points of its own for the field's response): 91 s on 4 vCPUs (Intel Xeon 6975P-C).", "pydefect, finite-size charge corrections, 18 runs: 3 to 10 s each on 4 vCPUs, summing to 74 s.", "Its runs, timed or not, include those on the perfect crystal, and the semilocal search for the defect's structures."]}}